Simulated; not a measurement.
{"material": "amorphous SiO₂/largely crystalline HfO₂ with an oxide layer of 75% Al and 25% Lu", "family": "dipole layers between amorphous silica and largely crystalline hafnia", "design": {"dopant": "Al", "codopant": "Lu", "share": 25}, "added_cations_1e14_per_cm2": {"Al": 5.44, "Lu": 1.81}, "method": "Learned potentials made this structure. NEP89 quenched the two films, and PET-MAD relaxed them, and then, with every mass set to 25 u, melted the middle of the stack at 5000 K, held it at 3200 K for 4.5 ps, cooled it to 1400 K in 9 ps and then to 100 K, and relaxed it. r²SCAN at 500 eV (PAW, Γ point, dipole correction) then relaxed it for up to 12 steps, towards 0.12 eV/Å. Atoms tagged 0 stayed where the potentials put them, and those tagged 2 moved as one body. The undoped stacks' and crystalline oxides' values were calculated beforehand in the DFT code, with the same PAW files. A threshold shift is the vacuum step of a blank, which is the same stack with a layer of HfO₂, less this stack's.", "check_against_measurements": "This method missed its check: for six elements, differences between mean shifts were 0.32 V off, where 0.25 was allowed and predicting no change gives 0.44. That supports a large change's direction, and not its size. The other quantities are unchecked. Measured with Al alone, in other stacks: +40 mV for each 10¹⁴/cm² (Suarez-Segovia et al., IEEE Electron Device Letters), and +0.12 V for 0.56 nm of its oxide (Zheng et al., IEEE Transactions on Electron Devices, 2022). No measured shift was compared for Lu.", "limits": "There is no silicon channel, gate metal or fixed charge, and the layer was put at the interface by hand. The potentials have no explicit long-range electrostatics. PET-MAD's energies favour large dipoles more than r²SCAN's do, so it probably exaggerates differences between layers. The slab's free faces can set its gap. The melt's height is fixed by an assumed volume for each oxide, which the added thickness mostly repeats.", "note": "This is one small glass. Its step scatters from glass to glass by 0.6 to 1.2 V, depending on the layer, so only the mean of many is a prediction. A state's shares are as the DFT code divides it among the atoms, and another division would give other shares.", "zero_of_the_shifts": "The blank only adds HfO₂ to HfO₂, which should shift nothing, yet its vacuum step lies 0.26 ± 0.05 V from that of the stack with no layer, for an unknown cause. So the zero of these shifts is unsure by about that much, and those from the blank were mostly more negative than the measured ones. This layer's mean shift is negative from the blank and positive from the stack with no layer, so the calculation doesn't show which way it moves a threshold.", "threshold_shift_of_all_cells_V": {"mean": -0.041, "standard_error": 0.077, "cells": 127, "mean_from_the_stack_with_no_layer": 0.223}, "r2SCAN": {"vacuum_step_hafnia_less_silica_eV": -1.26, "slab_gap_eV": 4.249, "highest_filled_state_shares": {"Si": 0.01, "O": 0.92, "Hf": 0.03, "Al": 0.0, "Lu": 0.04}, "lowest_empty_state_shares": {"Si": 0.01, "O": 0.47, "Hf": 0.5, "Al": 0.01, "Lu": 0.01}, "threshold_shift_V": -0.136, "largest_force_left_eV_per_angstrom": 0.089, "dopants": {"Al": {"effective_coordination_number": 4.25, "oxygen_bond_angstrom": 1.805, "share_of_its_oxygens_on_Si": 0.25, "share_of_its_oxygens_on_Hf": 0.75}, "Lu": {"effective_coordination_number": 3.61, "oxygen_bond_angstrom": 2.132, "share_of_its_oxygens_on_Si": 0.38, "share_of_its_oxygens_on_Hf": 0.5}}, "Si_O_Si_bridges": 43, "oxygens_on_one_Si": 10, "O_O_bonds": 0}, "structure_from_the_learned_potentials": {"cell_angstrom": [10.5, 10.5, 29.0], "elements": "Si O O Si O O O O O O O O O O Si O O O O Si O Si O Si O O O Si O O Si O Si Si O O O O O Si O O Si Si Si Si Si O O O O O O Si Si O O O Si Si Si Si O O O O O O Si Si O O O O Hf O O Hf Hf O O Hf O O O O O Hf Hf O O Hf Hf O O Hf O O O O O Hf O O O Hf Hf Hf O O Hf O O O Hf O O O O O O O O Hf O Hf Hf Hf Hf O O O O O O O O Hf Hf Hf Hf O O O O Al O Al Al O Al Lu O O Al Al O O O O O O Lu O", "tags": "10011111001101001000000010101101100110010001010000011001001111001111100122122122222111111222112121112121222112121222112211221121211122121222111111111111111111111111", "positions_angstrom": [[6.176, 5.957, 9.912], [6.033, 1.217, 6.522], [3.886, 8.082, 8.838], [5.128, 4.637, 12.493], [2.339, 1.61, 12.565], [9.722, 7.394, 11.368], [9.728, 0.756, 10.104], [7.367, 1.779, 10.866], [4.447, 2.524, 8.249], [1.002, 2.716, 5.486], [3.736, 3.804, 12.275], [9.524, 2.598, 11.968], [8.086, 0.843, 8.208], [1.519, 7.899, 10.043], [3.244, 1.565, 8.779], [6.092, 9.52, 8.055], [9.102, 5.154, 12.596], [9.304, 9.105, 8.257], [6.905, 5.936, 6.251], [1.547, 9.244, 6.089], [5.449, 5.414, 8.501], [9.769, 4.477, 8.718], [0.288, 3.91, 7.618], [2.596, 6.413, 6.212], [6.916, 1.219, 13.475], [10.462, 9.365, 5.81], [7.883, 9.533, 10.418], [6.982, 0.121, 7.225], [6.387, 3.587, 12.483], [5.229, 5.541, 11.149], [2.14, 1.703, 6.1], [7.709, 5.569, 10.451], [9.58, 3.66, 13.155], [4.805, 9.402, 9.026], [7.857, 9.764, 6.156], [9.01, 3.196, 9.364], [1.38, 6.294, 12.213], [8.753, 5.523, 8.028], [1.642, 5.239, 5.614], [3.465, 2.284, 11.703], [5.622, 3.816, 6.35], [9.032, 7.354, 6.193], [8.516, 5.862, 6.464], [6.404, 1.996, 12.145], [4.952, 2.414, 6.698], [1.88, 9.569, 13.9], [9.152, 8.893, 6.622], [4.192, 6.049, 6.193], [2.104, 0.169, 5.548], [2.278, 7.878, 5.507], [9.487, 4.816, 5.603], [2.87, 2.16, 10.206], [2.483, 6.124, 14.735], [5.515, 5.344, 6.865], [2.284, 7.912, 8.59], [5.258, 9.661, 10.55], [2.138, 6.531, 7.767], [2.01, 1.713, 7.736], [8.76, 10.246, 9.271], [0.884, 7.661, 11.535], [9.179, 5.891, 11.058], [8.922, 2.106, 10.534], [3.814, 0.082, 8.616], [1.738, 9.137, 7.693], [10.293, 5.231, 10.067], [10.394, 6.058, 14.885], [6.349, 7.546, 9.843], [4.905, 1.537, 11.792], [6.559, 8.752, 10.941], [0.465, 4.179, 6.028], [3.65, 2.209, 5.751], [1.089, 0.494, 14.467], [7.31, 10.106, 23.448], [2.062, 3.095, 23.465], [10.223, 8.073, 18.897], [2.062, 10.1, 23.453], [4.506, 6.592, 23.514], [0.55, 1.293, 19.104], [5.935, 3.095, 21.974], [9.75, 3.099, 23.511], [7.31, 3.102, 23.442], [0.69, 10.1, 21.982], [9.751, 6.602, 23.505], [6.497, 8.354, 12.472], [8.569, 4.117, 19.006], [6.608, 10.451, 15.877], [4.131, 0.821, 16.972], [2.817, 7.894, 19.559], [9.302, 4.326, 17.168], [2.062, 6.602, 23.464], [4.506, 3.09, 23.509], [0.692, 3.101, 21.991], [1.564, 4.801, 18.932], [6.318, 0.546, 18.905], [10.075, 4.85, 21.696], [4.812, 4.735, 18.744], [2.098, 8.348, 21.502], [9.177, 1.19, 18.918], [0.586, 9.846, 19.821], [3.443, 6.053, 19.544], [7.346, 8.349, 21.497], [4.317, 5.847, 15.696], [10.073, 8.351, 21.69], [7.774, 2.67, 16.995], [2.101, 4.852, 21.509], [8.604, 8.35, 23.079], [3.354, 1.342, 23.087], [5.377, 9.942, 17.637], [7.024, 8.57, 17.544], [7.348, 4.858, 21.493], [3.167, 2.501, 16.965], [4.505, 10.092, 23.512], [9.775, 8.912, 17.097], [9.751, 10.1, 23.505], [8.601, 1.35, 23.076], [7.345, 1.351, 21.49], [9.171, 0.276, 15.649], [0.886, 6.665, 19.922], [10.074, 1.353, 21.692], [4.818, 1.343, 21.69], [2.631, 5.658, 17.159], [0.03, 6.0, 17.671], [4.824, 4.846, 21.699], [3.354, 8.342, 23.087], [3.111, 3.471, 18.822], [7.454, 2.111, 18.99], [8.602, 4.85, 23.079], [7.757, 1.563, 15.28], [5.936, 10.096, 21.979], [0.714, 3.162, 19.923], [4.282, 8.959, 18.934], [5.988, 3.334, 19.754], [2.098, 1.355, 21.502], [4.822, 8.344, 21.696], [1.186, 0.802, 17.295], [7.312, 6.601, 23.458], [0.682, 3.738, 13.556], [0.692, 6.601, 21.987], [5.941, 6.596, 21.984], [3.357, 4.843, 23.092], [1.283, 6.889, 16.284], [6.317, 6.127, 19.612], [8.78, 3.334, 14.534], [8.58, 6.927, 19.178], [7.982, 5.831, 16.622], [8.126, 9.253, 16.268], [5.272, 5.394, 13.919], [0.381, 10.226, 16.098], [6.998, 6.86, 17.939], [5.47, 6.116, 17.375], [1.649, 2.15, 14.007], [8.266, 6.34, 14.58], [2.592, 2.905, 15.19], [1.271, 8.782, 15.273], [7.937, 5.454, 19.932], [1.21, 5.508, 13.726], [0.609, 3.533, 17.446], [3.46, 9.646, 13.823], [4.674, 3.841, 16.826], [4.762, 7.756, 15.527], [7.849, 8.255, 14.873], [1.629, 8.13, 17.963], [5.504, 9.138, 14.178], [1.162, 8.919, 12.557]]}, "structure_after_r2SCAN": {"cell_angstrom": [10.5, 10.5, 29.0], "elements": "Si O O Si O O O O O O O O O O Si O O O O Si O Si O Si O O O Si O O Si O Si Si O O O O O Si O O Si Si Si Si Si O O O O O O Si Si O O O Si Si Si Si O O O O O O Si Si O O O O Hf O O Hf Hf O O Hf O O O O O Hf Hf O O Hf Hf O O Hf O O O O O Hf O O O Hf Hf Hf O O Hf O O O Hf O O O O O O O O Hf O Hf Hf Hf Hf O O O O O O O O Hf Hf Hf Hf O O O O Al O Al Al O Al Lu O O Al Al O O O O O O Lu O", "tags": "10011111001101001000000010101101100110010001010000011001001111001111100122122122222111111222112121112121222112121222112211221121211122121222111111111111111111111111", "positions_angstrom": [[6.199, 5.948, 9.887], [6.033, 1.217, 6.522], [3.886, 8.082, 8.838], [5.173, 4.622, 12.445], [2.404, 1.556, 12.5], [9.711, 7.373, 11.368], [9.764, 0.736, 10.08], [7.395, 1.753, 10.797], [4.447, 2.524, 8.249], [1.002, 2.716, 5.486], [3.767, 3.802, 12.258], [9.534, 2.522, 11.977], [8.086, 0.843, 8.208], [1.484, 7.911, 10.005], [3.244, 1.565, 8.779], [6.092, 9.52, 8.055], [9.136, 5.088, 12.528], [9.304, 9.105, 8.257], [6.905, 5.936, 6.251], [1.547, 9.244, 6.089], [5.449, 5.414, 8.501], [9.769, 4.477, 8.718], [0.288, 3.91, 7.618], [2.596, 6.413, 6.212], [6.879, 1.166, 13.375], [10.462, 9.365, 5.81], [7.907, 9.527, 10.419], [6.982, 0.121, 7.225], [6.421, 3.564, 12.41], [5.246, 5.557, 11.126], [2.14, 1.703, 6.1], [7.72, 5.545, 10.439], [9.642, 3.626, 13.119], [4.805, 9.402, 9.026], [7.857, 9.764, 6.156], [9.038, 3.194, 9.38], [1.406, 6.265, 12.109], [8.753, 5.523, 8.028], [1.642, 5.239, 5.614], [3.483, 2.302, 11.639], [5.622, 3.816, 6.35], [9.032, 7.354, 6.193], [8.516, 5.862, 6.464], [6.412, 1.976, 12.053], [4.952, 2.414, 6.698], [1.934, 9.545, 13.8], [9.152, 8.893, 6.622], [4.192, 6.049, 6.193], [2.104, 0.169, 5.548], [2.278, 7.878, 5.507], [9.487, 4.816, 5.603], [2.834, 2.229, 10.164], [2.552, 6.091, 14.6], [5.515, 5.344, 6.865], [2.284, 7.912, 8.59], [5.283, 9.607, 10.552], [2.138, 6.531, 7.767], [2.01, 1.713, 7.736], [8.767, 10.246, 9.263], [0.876, 7.643, 11.491], [9.193, 5.871, 11.026], [8.956, 2.077, 10.519], [3.814, 0.082, 8.616], [1.738, 9.137, 7.693], [10.32, 5.241, 10.04], [10.44, 6.014, 14.732], [6.406, 7.526, 9.761], [4.923, 1.564, 11.622], [6.599, 8.7, 10.89], [0.465, 4.179, 6.028], [3.65, 2.209, 5.751], [1.147, 0.459, 14.377], [7.386, 9.978, 23.259], [2.138, 2.967, 23.276], [10.278, 7.962, 18.742], [2.138, 9.972, 23.264], [4.582, 6.464, 23.325], [0.607, 1.186, 18.957], [6.011, 2.967, 21.785], [9.826, 2.971, 23.322], [7.386, 2.975, 23.252], [0.766, 9.973, 21.793], [9.827, 6.474, 23.316], [6.537, 8.216, 12.397], [8.631, 4.015, 18.783], [6.698, 10.371, 15.752], [4.258, 0.732, 16.763], [2.884, 7.786, 19.379], [9.338, 4.244, 16.925], [2.138, 6.474, 23.275], [4.582, 2.962, 23.32], [0.768, 2.974, 21.802], [1.6, 4.699, 18.736], [6.375, 0.435, 18.728], [10.151, 4.722, 21.507], [4.878, 4.656, 18.606], [2.174, 8.22, 21.313], [9.241, 1.087, 18.71], [0.648, 9.731, 19.651], [3.52, 5.959, 19.403], [7.423, 8.222, 21.308], [4.377, 5.833, 15.608], [10.149, 8.223, 21.501], [7.77, 2.566, 16.837], [2.177, 4.725, 21.32], [8.681, 8.222, 22.89], [3.43, 1.215, 22.898], [5.444, 9.812, 17.466], [7.133, 8.493, 17.415], [7.424, 4.73, 21.304], [3.293, 2.408, 16.81], [4.581, 9.965, 23.323], [9.857, 8.86, 16.96], [9.827, 9.972, 23.316], [8.677, 1.222, 22.887], [7.421, 1.223, 21.301], [9.254, 0.244, 15.541], [0.95, 6.546, 19.734], [10.15, 1.226, 21.503], [4.894, 1.216, 21.501], [2.694, 5.613, 17.02], [0.066, 5.938, 17.485], [4.9, 4.718, 21.51], [3.43, 8.214, 22.898], [3.168, 3.385, 18.636], [7.509, 2.001, 18.81], [8.678, 4.722, 22.89], [7.805, 1.48, 15.157], [6.012, 9.968, 21.79], [0.771, 3.055, 19.736], [4.336, 8.873, 18.77], [6.052, 3.223, 19.582], [2.174, 1.227, 21.313], [4.898, 8.216, 21.507], [1.303, 0.738, 17.167], [7.388, 6.474, 23.269], [0.75, 3.701, 13.458], [0.768, 6.473, 21.798], [6.017, 6.468, 21.795], [3.433, 4.716, 22.903], [1.328, 6.833, 16.138], [6.391, 6.017, 19.472], [8.88, 3.302, 14.52], [8.64, 6.812, 19.022], [8.03, 5.795, 16.454], [8.22, 9.21, 16.151], [5.362, 5.376, 13.862], [0.454, 10.174, 15.99], [7.08, 6.783, 17.797], [5.53, 6.071, 17.264], [1.699, 2.111, 13.923], [8.282, 6.342, 14.422], [2.682, 2.864, 15.066], [1.35, 8.747, 15.168], [8.012, 5.318, 19.747], [1.279, 5.464, 13.609], [0.632, 3.485, 17.25], [3.512, 9.609, 13.689], [4.755, 3.797, 16.67], [4.841, 7.764, 15.457], [7.953, 8.261, 14.728], [1.682, 8.04, 17.805], [5.57, 9.124, 14.067], [1.169, 8.903, 12.489]]}, "run_times": ["melt and quench of 2 cells with the learned potential PET-MAD, 64 runs (164 atoms): 2,126 to 6,002 s each on 4 vCPUs (AMD EPYC, Intel Xeon).", "r²SCAN relaxation, 128 runs (164 atoms): 113 to 1,000 s each on 16 vCPUs (AMD EPYC, Intel Xeon).", "HSE06 single point, 4 runs (164 atoms): 379 to 558 s each on 16 vCPUs (AMD EPYC)."]}